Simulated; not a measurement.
{"material": "amorphous SiO₂/largely crystalline HfO₂ with an oxide layer of 75% P and 25% Ga", "family": "dipole layers between amorphous silica and largely crystalline hafnia", "design": {"dopant": "P", "codopant": "Ga", "share": 25}, "added_cations_1e14_per_cm2": {"Ga": 1.81, "P": 5.44}, "method": "Learned potentials made this structure. NEP89 quenched the two films, and PET-MAD relaxed them, and then, with every mass set to 25 u, melted the middle of the stack at 5000 K, held it at 3200 K for 4.5 ps, cooled it to 1400 K in 9 ps and then to 100 K, and relaxed it. r²SCAN at 500 eV (PAW, Γ point, dipole correction) then relaxed it for up to 12 steps, towards 0.12 eV/Å. Atoms tagged 0 stayed where the potentials put them, and those tagged 2 moved as one body. The undoped stacks' and crystalline oxides' values were calculated beforehand in the DFT code, with the same PAW files. A threshold shift is the vacuum step of a blank, which is the same stack with a layer of HfO₂, less this stack's. In trials with P alone, no chain of bonds joined the silica to the hafnia in 3 of 16 cells. The shift of such a cell is that of two separate faces with the oxide between them, and not of a bonded gate stack.", "check_against_measurements": "This method missed its check: for six elements, differences between mean shifts were 0.32 V off, where 0.25 was allowed and predicting no change gives 0.44. That supports a large change's direction, and not its size. The other quantities are unchecked. No measured shift was compared for Ga. No measured shift was compared for P.", "limits": "There is no silicon channel, gate metal or fixed charge, and the layer was put at the interface by hand. The potentials have no explicit long-range electrostatics. PET-MAD's energies favour large dipoles more than r²SCAN's do, so it probably exaggerates differences between layers. The slab's free faces can set its gap. The melt's height is fixed by an assumed volume for each oxide, which the added thickness mostly repeats.", "note": "This is one small glass. Its step scatters from glass to glass by 0.6 to 1.2 V, depending on the layer, so only the mean of many is a prediction. A state's shares are as the DFT code divides it among the atoms, and another division would give other shares.", "zero_of_the_shifts": "The blank only adds HfO₂ to HfO₂, which should shift nothing, yet its vacuum step lies 0.26 ± 0.05 V from that of the stack with no layer, for an unknown cause. So the zero of these shifts is unsure by about that much, and those from the blank were mostly more negative than the measured ones.", "threshold_shift_of_all_cells_V": {"mean": -0.287, "standard_error": 0.1, "cells": 124, "mean_from_the_stack_with_no_layer": -0.021}, "r2SCAN": {"vacuum_step_hafnia_less_silica_eV": -1.642, "slab_gap_eV": 4.07, "highest_filled_state_shares": {"O": 0.94, "Si": 0.01, "Hf": 0.0, "P": 0.05, "Ga": 0.01}, "lowest_empty_state_shares": {"O": 0.4, "Si": 0.0, "Hf": 0.6, "P": 0.0, "Ga": 0.0}, "threshold_shift_V": -0.219, "largest_force_left_eV_per_angstrom": 0.299, "dopants": {"Ga": {"effective_coordination_number": 3.83, "oxygen_bond_angstrom": 1.837, "share_of_its_oxygens_on_Si": 0.12, "share_of_its_oxygens_on_Hf": 0.38}, "P": {"effective_coordination_number": 3.83, "oxygen_bond_angstrom": 1.536, "share_of_its_oxygens_on_Si": 0.23, "share_of_its_oxygens_on_Hf": 0.32}}, "Si_O_Si_bridges": 44, "oxygens_on_one_Si": 8, "O_O_bonds": 0}, "structure_from_the_learned_potentials": {"cell_angstrom": [10.5, 10.5, 30.0], "elements": "O O O O Si O Si O O O O O Si O O Si Si Si O Si Si O O O Si O Si O O Si O O O Si O O O O O Si Si O O Si O O O O O Si Si O O O O O O Si Si O Si O O O Si Si O O Si O O Si O Hf Hf O O O O O O O O O O O O Hf O O Hf Hf O O O Hf Hf O O Hf O Hf Hf O Hf Hf Hf Hf O O Hf O Hf O O O O O O O O O O Hf O O O O Hf Hf Hf Hf O O O O Hf O Hf O O Hf O O O O O O O O O O O O O P O O P O O O Ga P Ga P P O P O", "tags": "01001111001000010100011011110001001000001110110010001011111100011010110121211222221112211222122211121112112111222212111121112122211212222221211111111111111111111111111111", "positions_angstrom": [[7.958, 3.794, 7.727], [6.274, 8.504, 10.038], [5.118, 6.359, 5.427], [9.864, 5.05, 6.176], [3.771, 10.381, 10.536], [1.025, 2.937, 9.978], [3.292, 5.028, 10.496], [5.068, 10.238, 11.542], [9.252, 0.925, 7.878], [0.346, 1.408, 5.745], [4.793, 5.357, 10.964], [6.62, 9.999, 7.741], [1.799, 3.466, 8.689], [5.679, 4.941, 7.515], [5.818, 0.955, 5.568], [2.03, 8.047, 9.958], [1.825, 1.175, 6.423], [5.914, 8.858, 11.587], [1.164, 7.209, 6.634], [4.845, 2.131, 6.118], [5.746, 4.946, 5.883], [6.606, 3.335, 9.79], [4.365, 5.599, 13.495], [1.703, 10.051, 6.428], [2.029, 2.52, 11.215], [4.912, 7.737, 12.177], [8.038, 7.138, 12.23], [6.868, 6.026, 12.393], [5.318, 7.782, 7.756], [0.31, 5.913, 7.208], [3.46, 8.271, 6.082], [1.632, 5.178, 17.016], [8.858, 8.914, 8.907], [5.643, 9.071, 8.69], [2.734, 9.166, 10.904], [2.117, 8.838, 8.507], [7.311, 4.863, 5.418], [4.976, 3.59, 5.366], [1.847, 2.175, 7.711], [2.095, 8.552, 6.908], [9.555, 7.562, 9.523], [7.149, 1.087, 14.3], [7.525, 0.812, 9.916], [9.296, 1.217, 6.248], [9.588, 4.491, 13.624], [2.667, 3.975, 11.624], [4.357, 10.012, 9.008], [9.771, 6.56, 8.233], [8.682, 6.944, 10.749], [6.4, 3.652, 8.199], [5.002, 7.804, 6.156], [8.697, 2.614, 5.672], [0.458, 7.903, 10.25], [8.28, 0.032, 5.699], [9.907, 0.318, 10.572], [8.877, 2.584, 11.249], [3.254, 4.058, 9.178], [8.878, 0.076, 9.26], [7.369, 2.247, 10.722], [2.621, 6.512, 10.169], [6.719, 10.214, 6.103], [3.318, 1.574, 5.845], [5.481, 2.404, 7.628], [0.93, 1.867, 12.201], [9.924, 1.457, 11.777], [8.514, 4.124, 6.23], [3.099, 1.353, 10.741], [6.064, 8.851, 5.479], [5.268, 6.163, 12.277], [7.352, 8.646, 12.335], [1.253, 4.799, 7.94], [9.423, 6.778, 17.071], [6.241, 2.419, 22.81], [5.918, 0.783, 18.836], [7.706, 2.417, 24.203], [6.502, 2.16, 12.102], [4.711, 2.422, 18.951], [0.988, 5.92, 22.813], [0.988, 9.424, 22.81], [0.991, 2.423, 22.82], [8.964, 9.433, 22.612], [3.752, 7.673, 24.569], [4.959, 0.592, 20.942], [7.2, 2.015, 19.691], [7.634, 7.558, 20.728], [6.558, 4.165, 24.632], [3.715, 9.434, 22.613], [8.388, 9.745, 17.37], [2.321, 7.945, 20.626], [3.75, 4.171, 24.58], [5.128, 7.668, 23.103], [7.71, 5.916, 24.202], [4.849, 5.8, 19.057], [1.313, 7.672, 24.622], [8.966, 2.42, 22.62], [5.122, 0.67, 23.102], [6.098, 4.055, 19.299], [6.604, 3.482, 14.251], [8.854, 10.128, 15.343], [10.372, 0.673, 23.105], [1.763, 5.79, 19.598], [0.856, 4.246, 18.462], [8.854, 9.238, 20.534], [6.563, 7.668, 24.628], [3.521, 6.083, 20.506], [3.434, 9.614, 20.589], [7.71, 9.421, 24.199], [0.949, 7.629, 19.112], [9.622, 0.675, 20.904], [6.852, 0.434, 17.16], [2.46, 5.92, 24.199], [6.238, 9.419, 22.813], [2.459, 2.421, 24.207], [8.998, 4.172, 24.576], [10.129, 4.202, 20.796], [1.306, 0.67, 24.631], [9.781, 0.717, 17.638], [7.243, 9.572, 19.264], [10.178, 7.574, 20.923], [7.567, 4.175, 20.808], [8.997, 0.669, 24.577], [9.901, 9.027, 18.867], [4.557, 4.168, 20.972], [6.219, 7.407, 19.174], [6.555, 0.67, 24.628], [9.408, 0.993, 13.32], [3.748, 0.673, 24.576], [1.31, 4.174, 24.634], [10.375, 7.673, 23.1], [3.441, 2.294, 20.505], [8.735, 5.834, 20.461], [10.374, 4.169, 23.108], [4.893, 7.721, 20.812], [8.965, 5.922, 22.616], [9.002, 7.674, 24.569], [3.718, 5.918, 22.616], [2.459, 9.424, 24.197], [3.715, 2.425, 22.621], [5.122, 4.166, 23.107], [8.138, 7.738, 17.238], [6.239, 5.916, 22.817], [8.914, 2.539, 20.491], [2.285, 0.632, 20.689], [3.662, 9.7, 16.19], [2.649, 8.237, 18.055], [9.408, 3.066, 18.292], [3.39, 6.866, 15.414], [5.855, 6.043, 15.47], [0.35, 7.591, 16.878], [9.218, 5.81, 15.768], [9.858, 6.047, 18.547], [4.182, 10.04, 18.687], [0.738, 6.335, 14.346], [7.324, 5.777, 18.957], [9.08, 2.124, 15.676], [8.647, 0.948, 14.656], [4.732, 1.746, 13.855], [0.776, 2.68, 16.864], [4.392, 5.77, 15.064], [2.018, 3.166, 19.566], [6.58, 3.635, 17.445], [4.115, 4.383, 15.658], [6.01, 4.137, 15.878], [9.803, 5.792, 14.246], [1.654, 6.568, 15.91], [3.879, 9.006, 17.448], [9.914, 2.123, 17.112], [5.15, 8.129, 17.607], [6.098, 2.175, 13.621], [9.047, 6.988, 13.494]]}, "structure_after_r2SCAN": {"cell_angstrom": [10.5, 10.5, 30.0], "elements": "O O O O Si O Si O O O O O Si O O Si Si Si O Si Si O O O Si O Si O O Si O O O Si O O O O O Si Si O O Si O O O O O Si Si O O O O O O Si Si O Si O O O Si Si O O Si O O Si O Hf Hf O O O O O O O O O O O O Hf O O Hf Hf O O O Hf Hf O O Hf O Hf Hf O Hf Hf Hf Hf O O Hf O Hf O O O O O O O O O O Hf O O O O Hf Hf Hf Hf O O O O Hf O Hf O O Hf O O O O O O O O O O O O O P O O P O O O Ga P Ga P P O P O", "tags": "01001111001000010100011011110001001000001110110010001011111100011010110121211222221112211222122211121112112111222212111121112122211212222221211111111111111111111111111111", "positions_angstrom": [[7.958, 3.794, 7.727], [6.253, 8.468, 10.032], [5.118, 6.359, 5.427], [9.864, 5.05, 6.176], [3.767, 10.359, 10.543], [1.031, 2.932, 9.975], [3.283, 5.024, 10.476], [5.046, 10.161, 11.558], [9.252, 0.925, 7.878], [0.346, 1.408, 5.745], [4.798, 5.316, 10.92], [6.62, 9.999, 7.741], [1.799, 3.466, 8.689], [5.679, 4.941, 7.515], [5.818, 0.955, 5.568], [2.018, 8.04, 9.956], [1.825, 1.175, 6.423], [5.888, 8.783, 11.587], [1.164, 7.209, 6.634], [4.845, 2.131, 6.118], [5.746, 4.946, 5.883], [6.63, 3.308, 9.772], [4.492, 5.419, 13.481], [1.703, 10.051, 6.428], [2.042, 2.512, 11.209], [4.908, 7.638, 12.173], [8.033, 7.074, 12.144], [6.891, 5.944, 12.352], [5.318, 7.782, 7.756], [0.31, 5.913, 7.208], [3.46, 8.271, 6.082], [1.338, 4.534, 16.525], [8.858, 8.914, 8.907], [5.643, 9.071, 8.69], [2.717, 9.158, 10.902], [2.117, 8.838, 8.507], [7.311, 4.863, 5.418], [4.976, 3.59, 5.366], [1.847, 2.175, 7.711], [2.095, 8.552, 6.908], [9.552, 7.559, 9.502], [7.184, 0.698, 13.893], [7.538, 0.738, 9.881], [9.296, 1.217, 6.248], [9.557, 4.378, 13.065], [2.664, 3.975, 11.614], [4.357, 10.012, 9.008], [9.771, 6.56, 8.233], [8.638, 6.9, 10.658], [6.4, 3.652, 8.199], [5.002, 7.804, 6.156], [8.697, 2.614, 5.672], [0.445, 7.891, 10.248], [8.28, 0.032, 5.699], [10.003, 0.308, 10.434], [8.847, 2.477, 11.252], [3.256, 4.05, 9.164], [8.898, 0.052, 9.219], [7.362, 2.171, 10.662], [2.616, 6.506, 10.154], [6.719, 10.214, 6.103], [3.318, 1.574, 5.845], [5.481, 2.404, 7.628], [0.932, 1.857, 12.177], [9.972, 1.384, 11.67], [8.514, 4.124, 6.23], [3.115, 1.345, 10.741], [6.064, 8.851, 5.479], [5.296, 6.072, 12.248], [7.337, 8.565, 12.315], [1.253, 4.799, 7.94], [9.357, 6.339, 16.699], [5.919, 1.967, 22.37], [5.753, 0.547, 18.185], [7.383, 1.964, 23.763], [6.364, 2.032, 11.94], [4.409, 2.048, 18.597], [0.666, 5.467, 22.373], [0.666, 8.971, 22.37], [0.668, 1.97, 22.38], [8.641, 8.98, 22.172], [3.43, 7.221, 24.129], [4.632, 0.128, 20.524], [6.954, 1.461, 19.453], [7.326, 7.115, 20.212], [6.236, 3.712, 24.192], [3.393, 8.981, 22.174], [8.168, 9.266, 16.933], [2.033, 7.43, 20.432], [3.428, 3.719, 24.14], [4.806, 7.215, 22.664], [7.388, 5.464, 23.762], [4.574, 5.346, 18.607], [0.991, 7.22, 24.182], [8.644, 1.968, 22.181], [4.8, 0.217, 22.662], [5.791, 3.634, 19.002], [6.706, 3.115, 14.159], [8.838, 9.685, 14.98], [10.05, 0.22, 22.665], [1.563, 5.439, 19.028], [0.622, 3.802, 18.113], [8.507, 8.835, 20.09], [6.241, 7.215, 24.188], [3.248, 5.634, 20.085], [3.221, 9.113, 20.048], [7.388, 8.969, 23.759], [0.699, 7.262, 18.89], [9.387, 0.217, 20.492], [6.669, -0.03, 16.56], [2.138, 5.467, 23.759], [5.915, 8.966, 22.374], [2.137, 1.968, 23.767], [8.676, 3.719, 24.136], [9.846, 3.792, 20.378], [0.984, 0.217, 24.191], [9.471, 0.259, 17.402], [6.958, 9.188, 18.754], [9.848, 7.133, 20.516], [7.296, 3.727, 20.4], [8.675, 0.216, 24.137], [9.603, 8.561, 18.478], [4.328, 3.748, 20.571], [5.942, 6.943, 18.68], [6.233, 0.217, 24.188], [9.498, 0.645, 13.087], [3.426, 0.22, 24.136], [0.987, 3.721, 24.194], [10.053, 7.22, 22.66], [3.151, 1.756, 20.108], [8.439, 5.38, 20.019], [10.052, 3.716, 22.668], [4.62, 7.266, 20.318], [8.643, 5.47, 22.176], [8.68, 7.221, 24.129], [3.395, 5.465, 22.176], [2.137, 8.972, 23.757], [3.393, 1.972, 22.182], [4.8, 3.713, 22.667], [8.036, 7.264, 16.75], [5.917, 5.463, 22.377], [8.67, 2.072, 20.085], [2.004, 0.092, 20.101], [3.073, 9.132, 15.828], [2.526, 8.115, 18.146], [9.198, 2.647, 17.91], [3.355, 6.361, 15.458], [5.801, 5.507, 15.646], [0.329, 7.115, 16.646], [9.258, 5.394, 15.372], [9.618, 5.572, 18.169], [4.036, 9.87, 18.14], [0.788, 6.03, 13.998], [7.039, 5.28, 18.479], [9.029, 1.687, 15.384], [8.647, 0.528, 14.345], [4.773, 1.461, 13.835], [0.698, 2.027, 16.715], [4.387, 5.324, 15.047], [1.775, 2.857, 19.346], [6.357, 2.734, 17.25], [4.04, 3.871, 15.396], [5.894, 3.546, 15.752], [9.83, 5.562, 13.866], [1.576, 6.051, 15.636], [3.598, 8.722, 17.116], [9.773, 1.625, 16.848], [4.85, 7.812, 17.201], [6.115, 1.875, 13.469], [9.11, 6.887, 13.341]]}, "run_times": ["melt and quench of 2 cells with the learned potential PET-MAD, 64 runs (170 atoms): 2,056 to 5,456 s each on 4 vCPUs (AMD EPYC, Intel Xeon).", "r²SCAN relaxation, 127 runs (170 atoms): 117 to 1,226 s each on 16 vCPUs (AMD EPYC, Intel Xeon).", "HSE06 single point, 4 runs (170 atoms): 515 to 1,251 s each on 16 vCPUs (AMD EPYC, Intel Xeon)."]}